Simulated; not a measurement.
{"formula": "KLaMnTe3", "space_group": "Cmcm", "property": "Bader charges", "method": {"name": "r²SCAN+rVV10, with Bader's analysis of the density", "program": "our DFT code", "known_error": "In our tests on over 100 crystals, our DFT code's and VASP's mean charges of an element differed by 0.01 e in the median, and by about 0.3 e at most, in perchlorates, where our DFT code's match a calculation with all the electrons."}, "notes": ["A Bader charge is not an oxidation state: in a salt it's usually smaller, and in an alloy it also counts how the atoms share the space.", "Our own script averages the atoms' charges, and gives any maximum of the density on a bond between two like atoms of a non-metal or metalloid to those atoms.", "The values leave out spin–orbit coupling.", "The remaining notes are on the crystal's structure and ground state.", "Without a U, the gap in r²SCAN+rVV10 of a compound with moments on an open d shell can be several times too narrow.", "With spin–orbit coupling a gap in r²SCAN+rVV10 is usually too narrow, so it needn't be nearer the real one than the gap without.", "r²SCAN+rVV10 can choose the wrong magnetic order, or give one to a crystal that really has none."], "caution": "The crystal's structure or ground state is in some doubt; see the notes after the results.", "structure": {"cell": {"a": 4.569, "b": 15.204, "c": 12.228}, "sites": [["K", "4c", 0, 0.2506, 0.25], ["La", "4a", 0, 0, 0], ["Mn", "4c", 0, 0.5353, 0.25], ["Te", "4c", 0, 0.9296, 0.25], ["Te", "8f", 0, 0.3623, 0.5697]], "relaxed_in": "r²SCAN+rVV10", "starting_structure": "a calculated one from the Open Quantum Materials Database"}, "values": {"mean_charges_e": {"K": 0.82, "La": 1.74, "Mn": 0.87, "Te": -1.14}, "mean_basin_volumes_Å3": {"K": 23.0, "La": 23.3, "Mn": 16.6, "Te": 49.8}}, "ground_state": {"method": "r²SCAN+rVV10", "program": "our DFT code", "energy_above_hull_meV_per_atom": 19, "magnetic_order": "antiferromagnetic"}, "notes_on_the_results": {"notes": ["The remaining notes are on the crystal's structure and ground state.", "The ground state's band edges weren't searched for again with spin–orbit coupling, so its gap with that may be too wide."]}, "run_times": {"this_property": ["Our DFT code, r²SCAN+rVV10 single point with Bader charges (24 atoms, 48 k-points, spin-polarised): 3.0 min on 16 vCPUs (Intel Xeon)."]}}